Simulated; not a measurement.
{"reaction": "IrCp(cod) + H2 → IrH(cod) + CpH", "what": "Exchange of Cp in (1,5-cyclooctadiene)(cyclopentadienyl)iridium with H2, in the gas", "ligands": {"Cp": "cyclopentadienyl", "cod": "1,5-cyclooctadiene"}, "about": "Each species is calculated as one uncharged molecule in vacuum, in its lowest form found, whatever its form in a real solid, liquid or vapour. Molecules are chosen to fill series, and some have never been made.", "series": ["Exchange of Cp in MCp(cod) with H2, in the gas", "Exchange of X in Ir(cod)X with H2, in the gas"], "method": {"program": "The DFT code, in Gaussian basis sets, with all electrons and scalar relativity (X2C).", "structures": "Shapes, conformers and spins were searched with the learned potential OrbMol-v2. The lowest few of each spin were then relaxed in PBE0-D3(BJ), which also gave the harmonic vibrations. That used x2c-TZVPPall on C and H, and the energies' basis on other atoms.", "energies": "Single points on those structures, each with a search for lower electronic states, in x2c-TZVPPall (quadruple zeta from K on) with added diffuse functions, and with no counterpoise correction. Open shells are unrestricted, and so is a singlet where that lowers it. Each species has the spin that is lowest in ωB97M-V, which is the main method. ωB97M(2) is a double hybrid. Its second-order term can fail badly for a partly filled d shell, above all in the first row.", "CCSD(T)": "On restricted Hartree–Fock orbitals, in x2c-TZVPPall, plus MP2's change on going to x2c-QZVPPall with added diffuse functions. Hf to Hg instead have cc-pwCVTZ-PP and cc-pwCVQZ-PP, with core potentials. The valence is correlated, with any shells just under it, and the rest is frozen. It isn't extrapolated to a complete basis.", "thermal_terms": "An ideal gas at 1 bar, of rigid rotors with PBE0-D3(BJ)'s unscaled harmonic vibrations. The entropy of modes under about 100 cm⁻¹ is damped by Grimme's formula. Only one conformer counts, so entropies and free energies of floppy molecules are rough. All the methods share these terms, and the spin–orbit shift.", "charges_and_bond_orders": "Intrinsic charges and spin populations come from the DFT code's own form of intrinsic atomic orbitals, and bond orders are Wiberg–Mayer indices in similar orbitals.", "spin_orbit_coupling": "Its shift is that of self-consistent two-component PBE0, in a triple-zeta basis with spin–orbit core potentials on heavy atoms. A light degenerate radical has its first-order lowering instead, and a free F, Cl or Br atom has its hydride's shift plus that lowering (an atom's from the DFT code's built-in PBE atom)."}, "check_against_measurements": "This reaction counts as unchecked, as the check had too few cases like it. On 30 measured exchange enthalpies (nearly all the mean, per ligand, of replacing all of a centre's halides, methyls or hydrides with HF or water), ωB97M-V is off by a mean of 5 kJ/mol (11%), and passes the marks that were set beforehand.", "check_of_the_search": "Of 139 random reactions that were searched again, with 2.5 times the effort and other random starts, 0 of 263 species and 2 of 32 saddles came out over 4 kJ/mol lower. The largest fall in a barrier was 41 kJ/mol (13%). The reaction enthalpies moved by a mean of 0.1 kJ/mol (0.04%). That leaves out 1 whose repeat hadn't ended.", "products_less_reactants": {"enthalpy_at_298_K_kJ_per_mol": {"ωB97M-V": 241.4, "PBE0-D3(BJ)": 231.9, "r²SCAN-D4": 224.7, "ωB97M(2)": 265.4, "CCSD(T)": 240.3}, "agreement": "The 5 values agree on its sign. They span 41 kJ/mol, or 17% of ωB97M-V's.", "its_parts_kJ_per_mol": {"ωB97M-V electronic energy": 235.5, "spin–orbit shift": -2.6, "PBE0-D3(BJ) zero-point energy": 14.0, "heating to 298 K": -5.6}, "PBE0-D3(BJ)_entropy_at_298_K_J_per_mol_K": 68, "ωB97M-V_Gibbs_energy_at_1_bar_kJ_per_mol": {"298 K": 221, "500 K": 207, "700 K": 194}, "D3(BJ)_dispersion's_part_of_PBE0's_value_kJ_per_mol": 19.0}, "barrier": {"path": "One step, in the reactant's spin, in which one molecule of the co-reactant binds to the centre, and passes a hydrogen to the leaving ligand's donor atom. No other mechanism was searched, and one may be faster. Oxidative addition followed by reductive elimination, a common path on a centre with d electrons to spare, wasn't searched.", "no_result": "The learned potential OrbMol-v2 found a saddle point, but neither PBE0-D3(BJ) nor ωB97M-V gave one from it that joins these reactants and products. That doesn't show that there is none."}, "species": [{"species": "IrCp(cod)", "name": "(1,5-cyclooctadiene)(cyclopentadienyl)iridium", "formula": "C13H17Ir", "spin": "singlet", "spins_tried": ["singlet", "triplet"], "starts_relaxed": {"by the learned potential": 54, "by DFT, until clearly higher": 2}, "in_PBE0-D3(BJ)": {"bonds_to_the_centre": [{"ligand": "Cp", "count": 1, "binds": "by 5 of its 5 possible donor atoms", "distances_Å": {"Ir–C": [2.193, 2.23, 2.241, 2.266, 2.273]}, "sum_of_those_bonds'_orders": 1.24, "ligand's_intrinsic_charge_e": -0.38}, {"ligand": "cod", "count": 1, "binds": "by 4 of its 4 possible donor atoms", "distances_Å": {"Ir–C": [2.091, 2.1, 2.101, 2.105]}, "sum_of_those_bonds'_orders": 2.29, "ligand's_intrinsic_charge_e": -0.45}], "angles_degrees": {"Cp–Ir–cod": [180]}, "centre's_charge_e": {"intrinsic": 0.82, "Bader": 0.56}, "dipole_moment_D": 0.9, "highest_filled_level_eV": -5.67, "orbital_gap_eV": 5.47, "zero_point_energy_kJ_per_mol": 703.3, "entropy_at_298_K_J_per_mol_K": 458, "strongest_harmonic_infrared_bands_[cm⁻¹,km/mol]": [[822, 66], [3009, 131], [3060, 106], [3116, 52], [3136, 93]], "atoms_Å": "Ir 0.000 0.000 0.000; C 0.529 0.474 -2.075; C -0.030 1.673 -1.528; C -1.365 1.393 -1.168; C -1.652 0.036 -1.514; C -0.493 -0.528 -2.109; H 1.530 0.369 -2.464; H 0.483 2.612 -1.397; H -2.051 2.079 -0.695; H -2.598 -0.462 -1.370; H -0.403 -1.522 -2.517; C 0.137 0.827 2.923; C 1.585 0.470 2.602; C 1.768 0.217 1.114; C 1.695 -1.097 0.545; C 1.389 -2.340 1.346; C 0.127 -2.168 2.187; C -0.819 -1.160 1.554; C -0.819 0.225 1.921; H -0.133 0.533 3.946; H 0.018 1.912 2.876; H 2.247 1.280 2.916; H 1.907 -0.409 3.165; H 2.449 0.907 0.622; H 2.337 -1.283 -0.313; H 2.248 -2.628 1.966; H 1.236 -3.157 0.636; H 0.373 -1.850 3.203; H -0.385 -3.127 2.292; H -1.781 -1.572 1.260; H -1.782 0.729 1.882"}}, {"species": "H2", "name": "hydrogen", "formula": "H2", "smiles": "[H][H]", "spin": "singlet"}, {"species": "IrH(cod)", "name": "(1,5-cyclooctadiene)hydridoiridium", "formula": "C8H13Ir", "spin": "singlet", "spins_tried": ["singlet", "triplet"], "starts_relaxed": {"by the learned potential": 46, "by DFT, until clearly higher": 3}, "in_PBE0-D3(BJ)": {"bonds_to_the_centre": [{"ligand": "H", "count": 1, "distances_Å": {"Ir–H": 1.63}, "bond_order": 0.69, "relaxed_force_constant_N_per_m": 239, "ligand's_intrinsic_charge_e": -0.3}, {"ligand": "cod", "count": 1, "binds": "by 4 of its 4 possible donor atoms", "distances_Å": {"Ir–C": [2.034, 2.036, 2.142, 2.17]}, "sum_of_those_bonds'_orders": 2.44, "ligand's_intrinsic_charge_e": -0.18}], "angles_degrees": {"H–Ir–cod": [136]}, "centre's_charge_e": {"intrinsic": 0.48, "Bader": 0.39}, "dipole_moment_D": 1.94, "highest_filled_level_eV": -5.77, "orbital_gap_eV": 4.04, "zero_point_energy_kJ_per_mol": 500.0, "entropy_at_298_K_J_per_mol_K": 384, "strongest_harmonic_infrared_bands_[cm⁻¹,km/mol]": [[2064, 292], [3022, 75], [3067, 66], [3105, 50], [3128, 44]], "atoms_Å": "Ir 0.000 0.000 0.000; H -0.891 0.044 -1.364; C 0.561 1.829 2.297; C 0.890 2.667 1.054; C 0.480 1.966 -0.230; C 1.383 1.125 -0.980; C 2.792 0.808 -0.557; C 2.893 0.365 0.911; C 1.637 -0.329 1.386; C 0.589 0.345 2.030; H 1.239 2.091 3.118; H -0.444 2.082 2.640; H 1.957 2.898 1.015; H 0.377 3.627 1.121; H -0.281 2.487 -0.806; H 1.235 1.092 -2.056; H 3.149 0.000 -1.201; H 3.452 1.664 -0.748; H 3.098 1.224 1.553; H 3.746 -0.305 1.026; H 1.723 -1.399 1.566; H -0.053 -0.251 2.680"}}, {"species": "CpH", "name": "cyclopentadiene", "formula": "C5H6", "smiles": "C1=CCC=C1", "spin": "singlet"}], "run_times": ["search over shapes, conformers and spins, with the learned potential OrbMol-v2, 4 runs (2 to 31 atoms): 10 to 294 s each on 4 vCPUs (AMD EPYC, Intel Xeon).", "PBE0-D3(BJ) relaxations and vibrations, in the DFT code (31 atoms): 364 s on 16 vCPUs (AMD EPYC).", "single points in four functionals, with PBE0's charges and bond orders, in the DFT code (31 atoms): 269 s on 16 vCPUs (AMD EPYC).", "PBE0-D3(BJ) relaxations and vibrations, in the DFT code, 2 runs (2 to 11 atoms): 3 to 23 s each on 4 vCPUs (AMD EPYC).", "single points in four functionals, with PBE0's charges and bond orders, in the DFT code, 2 runs (2 to 11 atoms): 10 to 40 s each on 4 vCPUs (AMD EPYC).", "PBE0-D3(BJ) relaxations and vibrations, in the DFT code (22 atoms): 439 s on 8 vCPUs (AMD EPYC).", "single points in four functionals, with PBE0's charges and bond orders, in the DFT code (22 atoms): 618 s on 8 vCPUs (AMD EPYC).", "PBE0 single points without and with spin–orbit coupling, in the DFT code (31 atoms): 21 s on 16 vCPUs (AMD EPYC).", "CCSD(T) in a triple-zeta basis, and MP2 in a quadruple-zeta one, in the DFT code, 2 runs (22 to 31 atoms): 25 to 109 s each on one H200.", "PBE0 single points without and with spin–orbit coupling, in the DFT code, 2 runs (2 to 11 atoms): 3 to 6 s each on 4 vCPUs (AMD EPYC).", "CCSD(T) in a triple-zeta basis, and MP2 in a quadruple-zeta one, in the DFT code (2 atoms): 3 s on 4 vCPUs (AMD EPYC).", "PBE0 single points without and with spin–orbit coupling, in the DFT code (22 atoms): 22 s on 8 vCPUs (AMD EPYC).", "CCSD(T) in a triple-zeta basis, and MP2 in a quadruple-zeta one, in the DFT code (11 atoms): 24 s on 8 vCPUs (AMD EPYC).", "search for the saddle point, with the learned potential OrbMol-v2 (33 atoms): 705 s on 4 vCPUs (AMD EPYC).", "PBE0-D3(BJ) saddle search and vibrations, in the DFT code (33 atoms): 749 s on 16 vCPUs (AMD EPYC).", "ωB97M-V saddle search, relaxations and vibrations, in the DFT code (33 atoms): 842 s on 32 vCPUs (AMD EPYC)."]}